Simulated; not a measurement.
{"step": "WO2I* → WOI* + O*", "face": "tetragonal WSi₂(112)", "about": "Part of a network of reactions for the thermal atomic layer deposition of WSi2 on itself. The slab was cut from the crystal at rev-vdW-DF2's lattice (a = 3.226, c = 7.858 Å), and is 8.4 Å thick, with its lowest 57% of atoms held and Si outermost. In rev-vdW-DF2 it had the lowest surface energy of 19 endings of 9 low-index faces that aren't polar, each in its smallest cell, at chemical potentials midway between those of the film's equilibria with its two neighbouring solids. In rev-vdW-DF2's tests of this slab with Cl, CO and an adatom, a finer k-mesh than the energies' moved an energy of adsorption by up to 0.005 eV (0.3%), a wider cell (where the site was the same) by 0.04 eV (2.4%), and more held layers by 0.09 eV (5.5%), where the percentages are of those energies' mean size. Its outer atoms shift off their symmetric places, in patterns that lie within 0.02 eV a cell of one another. The film is taken to be this form of the crystal, though it may grow in another, or be amorphous.", "method": "Plane-wave PAW DFT in our DFT code. rev-vdW-DF2 made the structures and vibrations, from starts that learned potentials proposed, and r²SCAN+rVV10, optB88-vdW and RPBE are single points on those structures. optB88-vdW is close kin to rev-vdW-DF2, so their agreement shows little, and RPBE has no dispersion, so it binds large fragments too weakly. A star marks what is adsorbed. Each fragment is alone in its cell on a clean face, where a film that grows is crowded and rough. Energies are electronic, with no zero-point energy unless they say so. The slab is W24Si60, with its lowest 48 atoms held, in a cell of 1.24 nm² by 25 Å, with a dipole correction. Its k-mesh is 2×2 shifted for structures and 3×3 for energies, which are extrapolated from a Gaussian smearing of 0.2 eV. Each energy had a search for lower electronic states. rev-vdW-DF2's also tested for a magnet, and the other methods have spin only where it found one. Wavenumbers are with the slab held still, so by the reduced mass the stretch of a bond to one of its atoms is too low, by up to about half where that atom is much the lighter. Reactants and products are each at their lowest found, and apart, from runs that aren't among those timed here. Atoms count as bonded within 1.22 times the sum of their covalent radii plus 0.1 Å, and hollows of different stacking aren't told apart.", "search": "The learned potential PET-MAD began 18 scans and 40 guesses with the bonds half made, and refined the lowest, which it also tried at 24 other places. Another learned potential climbed from 32 copies of the lowest tops. DFT tried 2 of the lowest paths, and a lower one may exist. Moves between sites and conformers are taken to be faster than the step. One calculator jumped between all these structures, which is the likely cause of any warning on its trajectory's energy.", "known_errors": ["Against 15 barriers of small molecules on Ru, Rh, Ir and NiAl, derived from measurements (three are those of functionals that match molecular beams, one of them RPBE), the mean absolute error was 0.41 eV (46% of the mean size) in rev-vdW-DF2, 0.50 (55%) in r²SCAN+rVV10, 0.35 (39%) in optB88-vdW and 0.16 (18%) in RPBE. On average rev-vdW-DF2 put the 7 from the gas 0.56 eV (77%) too low, the 5 splittings on the surface 0.29 eV (31%) too low and the 3 recombinations 0.28 eV (22%) too high. In rev-vdW-DF2, 29 differences between them of over 0.2 eV (0.87 on average) were 58% off, and 86% had the right sign. So rev-vdW-DF2 missed our pass mark (0.2 eV and 25%, with differences under 50% off and 85% right in sign). RPBE met it. Trends between faces are barely tested. No measured case had a halogen, a precursor or a large ligand, or was on Mo or a silicide.", "In all 26 whole reactions that were checked against tabulated enthalpies (of metal halides, carbonyls and RuO₄), all four methods put the way from the gaseous precursor to the film too far uphill, by a mean 1.6 to 1.9 eV a molecule (47% to 57% of the mean size). Their spread doesn't show this error, and how it's shared among the steps is unknown.", "A random 162 steps were searched again on PET-MAD alone, about three times as hard and from another seed. In rev-vdW-DF2 its top was over 0.1 eV lower (about 14% of a typical barrier) in 24, and that much higher in 11. Only 10 of the lower ones were converged saddles that lead to the products, and those were at most 0.5 eV lower.", "As a test of the program alone, VASP made r²SCAN+rVV10 single points on the same structures for 1099 steps of smaller fragments without spin. Its barriers differed from our DFT code's by a mean 0.004 eV (0.6% of their mean size), and by at most 0.03."], "outcome": "The top is a saddle that was converged on DFT's forces, with a negative curvature along its mode. DFT relaxations from its two sides gave the structures before and after it. Those could stop at 0.05 eV/Å, so either may be a shelf and no true minimum.", "top_above_the_reactants_eV": {"rev-vdW-DF2": 1.16, "r²SCAN+rVV10": 1.27, "optB88-vdW": 1.17, "RPBE": 1.29, "range": "0.13 eV, 11% of their mean size (0.11 eV without RPBE)"}, "reaction_energy_eV": {"rev-vdW-DF2": 0.11, "r²SCAN+rVV10": 0.0, "optB88-vdW": 0.09, "RPBE": 0.15, "range": "0.15 eV, of values near zero (0.11 eV without RPBE)", "signs": "too near zero to tell"}, "rates": {"about": "By transition-state theory, at kT/h over the highest in free energy of the top and the two sides, with no tunnelling, diffusion or count of equivalent paths. Where two fragments meet, a constant is per site, and is to be multiplied by both coverages. The adsorbate's atoms vibrate harmonically on a rigid slab, with imaginary modes and those under 50 cm⁻¹ raised to that, which understates the entropy of what is loosely bound.", "°C": [200, 300, 400], "forward": {"rev-vdW-DF2_zero_point_change_to_the_top_eV": -0.03, "rev-vdW-DF2_prefactor_over_the_top_at_300_°C_per_s": "2.8e+12", "log10_rate_constant_per_s": {"rev-vdW-DF2": [0.4, 2.6, 4.1], "r²SCAN+rVV10": [-0.8, 1.6, 3.2], "optB88-vdW": [0.3, 2.5, 4.0], "RPBE": [-1.0, 1.4, 3.1], "range": [1.4, 1.2, 1.0], "range_without_RPBE": [1.2, 1.0, 0.9]}}, "backward": {"rev-vdW-DF2_zero_point_change_to_the_top_eV": -0.03, "rev-vdW-DF2_prefactor_over_the_top_at_300_°C_per_s": "2.9e+12", "log10_rate_constant_per_s": {"rev-vdW-DF2": [1.6, 3.5, 4.9], "r²SCAN+rVV10": [-0.8, 1.6, 3.2], "optB88-vdW": [1.2, 3.2, 4.6], "RPBE": [0.6, 2.7, 4.2], "range": [2.4, 1.9, 1.7], "range_without_RPBE": [2.4, 1.9, 1.7]}}}, "in_rev-vdW-DF2": {"apart": {"WO2I*": "W to 5 Si and 2 W; O to 1 Si (×2)", "WOI*": "W to 5 Si and 2 W; O to 1 Si", "O*": "O to 2 Si"}, "along_the_path": {"before": {"eV_against_the_top_on_the_structures_mesh": -0.34, "parting_W1–O3_Å": 2.06, "bonded": "W to 5 Si and 2 W; I to 1 Si; O to 1 Si and 1 W; O to 1 Si"}, "top": {"eV_against_the_top_on_the_structures_mesh": 0.0, "parting_W1–O3_Å": 2.58, "bonded": "W to 5 Si and 2 W; I to 1 Si; O to 2 Si and 1 W; O to 1 Si"}, "after": {"eV_against_the_top_on_the_structures_mesh": -0.19, "parting_W1–O3_Å": 3.2, "bonded": "W to 5 Si and 2 W; I to 1 Si; O to 2 Si and 1 W; O to 1 Si"}}, "at_the_top": {"bonds_to_the_slab_Å": {"W1–Si(s)": [2.5, 2.55, 2.6, 2.64, 2.69], "W1–W(s)": [3.12, 3.23], "I2–Si(s)": [2.69], "O3–Si(s)": [1.82, 1.84], "O3–W(s)": [2.23], "O4–Si(s)": [1.7]}, "own_bonds_Å": {"W1–I2": 2.88, "W1–O4": 1.95}, "bader_charge_e": -2.48, "bader_charges_e": {"W1": 0.69, "I2": -0.35, "O3": -1.5, "O4": -1.32}, "work_function_eV": {"clean": 4.63, "with_it": 4.62}, "d_band_centre_of_the_bonded_atoms_when_clean_eV": -0.31, "largest_move_of_a_slab_atom_Å": 0.52, "wavenumbers_cm-1": "35 51 89 98 135 164 195 224 350 393 472 597", "structure_Å": "W1 0.00 0.00 0.68; I2 -1.88 0.79 2.71; O3 0.64 2.49 0.48; O4 0.44 -1.70 1.54; Si(s) 0.03 -0.10 -1.82; W(s) 2.45 -0.92 -1.22; W(s) -0.81 2.34 -1.22; Si(s) 1.80 1.42 -0.43; Si(s) -1.64 -1.68 -0.53; Si(s) 0.94 -2.45 0.09; Si(s) -2.41 0.76 0.07; Si(s) 0.68 4.28 0.08"}}, "doubts": ["Some of these results are doubtful; see the notes after them."], "notes_on_the_results": {"doubts": ["O* moves distant atoms of the slab by up to 0.49 Å, so its energy may include a change of the face itself.", "On a rigid slab the saddle has no imaginary mode, so its lowest one is left out of the rates."]}, "run_times": ["a search for a fragment's poses with the learned potential PET-MAD (88 atoms): 468 s on 16 vCPUs (AMD EPYC).", "a search for a step's saddles with the learned potential PET-MAD (88 atoms): 781 s on 16 vCPUs (AMD EPYC).", "rev-vdW-DF2 search for a saddle and its ends in our DFT code, with the learned potential PET-MAD choosing the steps (88 atoms): 1,176 s on 16 vCPUs (Intel Xeon).", "rev-vdW-DF2 relaxation of a slab in our DFT code (84 atoms): 26 s on 16 vCPUs (AMD EPYC).", "rev-vdW-DF2 single point on a slab in our DFT code, with a search for lower electronic states, 3 runs (84 to 88 atoms): 16 to 571 s each on 16 vCPUs (AMD EPYC, Intel Xeon).", "r²SCAN+rVV10 single point on a slab in our DFT code, with a search for lower electronic states, 2 runs (84 to 88 atoms): 82 to 159 s each on 16 vCPUs (AMD EPYC).", "optB88-vdW single point on a slab in our DFT code, with a search for lower electronic states, 2 runs (84 to 88 atoms): 29 to 79 s each on 16 vCPUs (AMD EPYC, Intel Xeon).", "RPBE single point on a slab in our DFT code, with a search for lower electronic states, 2 runs (84 to 88 atoms): 19 to 29 s each on 16 vCPUs (AMD EPYC).", "searches for saddles and their ends with a learned potential, and not DFT (88 atoms): 27 s on one shared H100.", "rev-vdW-DF2 force constants of an adsorbate by finite differences in our DFT code (88 atoms): 391 s on 16 vCPUs (Intel Xeon)."]}